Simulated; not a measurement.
{"series": "Se replaced by O (1/4 for each (1×1) cell), on bare (0001) faces of the class: layered", "what_changes": "the material, and with it the slab's cell and thickness", "about": "These values are gathered from the members' own records, and the series may have further members that aren't given here. A pair of members is compared in the methods that have both. The methods disagree on it if two put it in opposite orders, each by more than any stated margin, and it's otherwise too close to tell if one is within that margin. Signs are counted likewise. A percentage is null where the mean size is within the margin. Agreement between methods doesn't show that they're right.", "quantities": [{"quantity": "the mean energy of Se(surface) + H₂O(g) → O(surface) + H₂Se(g), in eV", "methods_and_checks": ["r²SCAN+rVV10, on the lowest structures that a search on learned potentials and DFT's relaxations found. A mean or a change counts from the starting surface. RPBE, rev-vdW-DF2 and HSE06 are single points on the r²SCAN+rVV10 structures and lattice, and of those only rev-vdW-DF2 has dispersion. The cell keeps the untreated lattice, so a modified layer can be strained. Energies have no zero-point, thermal or spin–orbit terms, and none is a barrier. These values haven't been checked against measurements."], "members": [{"member": "a monolayer of MoSe₂, at 2.6 per nm²", "note": "The added atoms lie on the surface, and break none of its back bonds.", "r²SCAN+rVV10": 1.6, "RPBE": 1.3, "rev-vdW-DF2": 1.52, "HSE06": 1.92}, {"member": "a monolayer of WSe₂, at 2.7 per nm²", "note": "The added atoms lie on the surface, and break none of its back bonds.", "r²SCAN+rVV10": 1.38, "RPBE": 1.08, "rev-vdW-DF2": 1.29, "HSE06": 1.64}], "agreement": {"margin": 0.03, "all methods": {"on_each_member's_sign": {"agree": 2, "disagree": 0}, "on_each_pair's_order": {"agree": 1, "disagree": 0}}, "RPBE against r²SCAN+rVV10": {"on_each_member's_sign": {"agree": 2, "disagree": 0}, "on_each_pair's_order": {"agree": 1, "disagree": 0}, "mean_difference": -0.3, "mean_absolute_difference_as_percent_of_the_mean_size": 20.1, "mean_absolute_difference_in_changes_between_members_as_percent_of_their_mean_size": 0.0}, "rev-vdW-DF2 against r²SCAN+rVV10": {"on_each_member's_sign": {"agree": 2, "disagree": 0}, "on_each_pair's_order": {"agree": 1, "disagree": 0}, "mean_difference": -0.085, "mean_absolute_difference_as_percent_of_the_mean_size": 5.7, "mean_absolute_difference_in_changes_between_members_as_percent_of_their_mean_size": 4.5}, "HSE06 against r²SCAN+rVV10": {"on_each_member's_sign": {"agree": 2, "disagree": 0}, "on_each_pair's_order": {"agree": 1, "disagree": 0}, "mean_difference": 0.29, "mean_absolute_difference_as_percent_of_the_mean_size": 19.5, "mean_absolute_difference_in_changes_between_members_as_percent_of_their_mean_size": 27.3}}}, {"quantity": "the rise of the vacuum level over the slab's inside, in eV", "methods_and_checks": ["r²SCAN+rVV10, on the lowest structures that a search on learned potentials and DFT's relaxations found. A mean or a change counts from the starting surface. RPBE, rev-vdW-DF2 and HSE06 are single points on the r²SCAN+rVV10 structures and lattice, and of those only rev-vdW-DF2 has dispersion. The cell keeps the untreated lattice, so a modified layer can be strained. Energies have no zero-point, thermal or spin–orbit terms, and none is a barrier. These values haven't been checked against measurements."], "members": [{"member": "a monolayer of MoSe₂, at 2.6 per nm²", "r²SCAN+rVV10": 0.36, "RPBE": 0.35, "rev-vdW-DF2": 0.34, "HSE06": 0.39}, {"member": "a monolayer of WSe₂, at 2.7 per nm²", "r²SCAN+rVV10": 0.33, "RPBE": 0.32, "rev-vdW-DF2": 0.32, "HSE06": 0.35}], "agreement": {"margin": 0.03, "all methods": {"on_each_member's_sign": {"agree": 2, "disagree": 0}, "on_each_pair's_order": {"agree": 0, "disagree": 0, "too_close_to_tell": 1}}, "RPBE against r²SCAN+rVV10": {"on_each_member's_sign": {"agree": 2, "disagree": 0}, "on_each_pair's_order": {"agree": 0, "disagree": 0, "too_close_to_tell": 1}, "mean_difference": -0.01, "mean_absolute_difference_as_percent_of_the_mean_size": 2.9, "mean_absolute_difference_in_changes_between_members_as_percent_of_their_mean_size": null}, "rev-vdW-DF2 against r²SCAN+rVV10": {"on_each_member's_sign": {"agree": 2, "disagree": 0}, "on_each_pair's_order": {"agree": 0, "disagree": 0, "too_close_to_tell": 1}, "mean_difference": -0.015, "mean_absolute_difference_as_percent_of_the_mean_size": 4.3, "mean_absolute_difference_in_changes_between_members_as_percent_of_their_mean_size": null}, "HSE06 against r²SCAN+rVV10": {"on_each_member's_sign": {"agree": 2, "disagree": 0}, "on_each_pair's_order": {"agree": 0, "disagree": 0, "too_close_to_tell": 1}, "mean_difference": 0.025, "mean_absolute_difference_as_percent_of_the_mean_size": 7.2, "mean_absolute_difference_in_changes_between_members_as_percent_of_their_mean_size": null}}}]}